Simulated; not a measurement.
{"formula": "AgInO(SeO4)", "space_group": "C2/c", "property": "Seebeck coefficient against doping and temperature", "of": {"carriers": "holes"}, "method": {"name": "Boltzmann equation at a constant relaxation time, on r²SCAN's bands with spin–orbit coupling", "program": "The DFT code and BoltzTraP2 26.3.1", "known_error": "In our only tests with gaps over 1 eV in r²SCAN, on three oxides and TiCoSb, whose gaps reach 2.2 eV, it fell short of all 14 measured coefficients, typically by a third."}, "notes": ["BoltzTraP2 interpolated the bands from 144 k-points that symmetry leaves distinct, and misses further points near the edges by about 2 meV.", "Each mass is that of one parabolic band with as many holes and the same conductivity or Seebeck coefficient. Those are of the holes alone, and count the undoped crystal's own among them.", "The values without an axis are for grains of all orientations side by side. In so low a symmetry the axes are the conductivity's principal ones, which are found anew at each doping and temperature.", "While one sign of carrier conducts, the coefficient depends on how the relaxation time changes with energy, and not on its length. The second set of values has scattering in proportion to the density of states, which in doped crystals missed measurements by more, nearly always falling short, and sometimes had the wrong sign.", "Doping only moves the Fermi level in the static crystal's bands, which is crude at 10²¹ per cm³. Phonon drag and polarons are left out, and whether the crystal can be so doped or so heated isn't calculated.", "The remaining notes are on the crystal's structure and ground state.", "r²SCAN puts Cu's and Ag's filled d levels too high, so such a compound's gap is typically 0.8 to 1.5 eV too narrow, and can close."], "caution": "Some of these results are doubtful; see the notes after them.", "structure": {"cell": {"a": 7.292, "b": 9.23, "c": 7.339, "beta": 114.29}, "sites": [["Ag", "4e", 0, 0.3261, 0.25], ["In", "4a", 0, 0, 0], ["Se", "4e", 0, 0.6719, 0.25], ["O", "4e", 0, 0.0844, 0.25], ["O", "8f", 0.1031, 0.2256, 0.6331], ["O", "8f", 0.1683, 0.436, 0.9147]], "relaxed_in": "r²SCAN", "starting_structure": "a calculated one from the Alexandria database"}, "values": {"net_doping_per_cm3": [1e+18, 1e+19, 1e+20, 1e+21], "seebeck_coefficient_microvolt_per_K": {"300 K": [658, 460, 265, 94], "600 K": [753, 555, 358, 171], "900 K": [-206, 575, 409, 216]}, "seebeck_coefficient_with_scattering_by_density_of_states_microvolt_per_K": {"300 K": [600, 402, 208, 34], "600 K": [668, 499, 302, 115], "900 K": [-671, -104, 354, 176]}, "seebeck_coefficient_by_axis_microvolt_per_K": {"best conducting": {"300 K": [650, 451, 256, 86], "600 K": [745, 547, 350, 164], "900 K": [-164, 570, 400, 207]}, "second": {"300 K": [668, 470, 276, 105], "600 K": [764, 567, 369, 181], "900 K": [-183, 588, 420, 227]}, "third": {"300 K": [663, 464, 268, 91], "600 K": [750, 552, 355, 167], "900 K": [-303, 561, 406, 213]}}, "conductivity_over_relaxation_time_1e18_per_ohm_m_s": {"300 K": [0.0065, 0.065, 0.63, 4.7], "600 K": [0.0035, 0.035, 0.34, 2.8], "900 K": [0.0071, 0.024, 0.23, 2.0]}, "conductivity_over_relaxation_time_by_axis_1e18_per_ohm_m_s": {"best conducting": {"300 K": [0.0092, 0.092, 0.88, 6.1], "600 K": [0.0046, 0.046, 0.45, 3.6], "900 K": [0.0083, 0.03, 0.29, 2.5]}, "second": {"300 K": [0.0063, 0.063, 0.62, 5.0], "600 K": [0.0037, 0.037, 0.36, 3.1], "900 K": [0.0076, 0.026, 0.26, 2.3]}, "third": {"300 K": [0.0041, 0.041, 0.4, 3.0], "600 K": [0.0022, 0.022, 0.22, 1.8], "900 K": [0.0054, 0.015, 0.14, 1.3]}}, "undoped_seebeck_coefficient_microvolt_per_K": {"600 K": -825, "900 K": -573}, "undoped_seebeck_coefficient_with_scattering_by_density_of_states_microvolt_per_K": {"600 K": -866, "900 K": -566}, "undoped_seebeck_coefficient_by_axis_microvolt_per_K": {"best conducting": {"600 K": -808, "900 K": -566}, "second": {"600 K": -826, "900 K": -571}, "third": {"600 K": -845, "900 K": -584}}, "undoped_conductivity_over_relaxation_time_1e18_per_ohm_m_s": {"600 K": 0.00034, "900 K": 0.02}, "undoped_conductivity_over_relaxation_time_by_axis_1e18_per_ohm_m_s": {"best conducting": {"600 K": 0.00038, "900 K": 0.022}, "second": {"600 K": 0.00036, "900 K": 0.021}, "third": {"600 K": 0.00028, "900 K": 0.016}}, "undoped_carriers_of_each_sign_per_cm3": {"600 K": 4200000000000000.0, "900 K": 2.6e+17}, "fermi_level_below_the_valence_band_top_eV": {"300 K": [-0.14, -0.08, -0.02, 0.07], "600 K": [-0.35, -0.23, -0.11, 0.02], "900 K": [-0.58, -0.41, -0.23, -0.04]}, "conductivity_mass_in_electron_masses": {"300 K": [4.3, 4.3, 4.4, 6.0], "600 K": [8.0, 8.0, 8.2, 10], "900 K": [12, 12, 12, 14]}, "seebeck_mass_in_electron_masses": {"300 K": [3.6, 3.6, 3.6, 3.3], "600 K": [3.7, 3.7, 3.7, 3.7], "900 K": [3.7, 3.7, 3.7, 3.7]}, "highest_power_factor_over_relaxation_time_1e10_W_per_m_K2_s": {"300 K": 5.6, "600 K": 8.3, "900 K": 9.5}, "doping_at_that_power_factor_per_cm3": {"300 K": 3e+20, "600 K": 8e+20, "900 K": 1e+21}, "seebeck_coefficient_at_that_power_factor_microvolt_per_K": {"300 K": 171, "600 K": 185, "900 K": 216}, "gap_of_these_bands_eV": 1.05}, "ground_state": {"method": "r²SCAN", "program": "dft", "energy_above_hull_meV_per_atom": 47, "magnetic_order": "none"}, "notes_on_the_results": {"notes": ["The undoped crystal's own electrons and holes change the coefficient by 10 μV/K or more up to 10¹⁹ per cm³ at 900 K, and the second set's often at heavier doping and lower temperature too. Those values, of which some even have their sign reversed, hang on the gap, and on giving electrons and holes the same relaxation time. r²SCAN usually makes a gap too narrow. HSE06 gives these bands a gap of 2.26 eV.", "The bands have a gap of 1.05 eV, against a gap of 1.09 eV without spin–orbit coupling.", "Within 0.3 eV of their top, the valence bands have maxima at the zone-boundary point k = (0, 1, 0) (one valley) and at the zone-boundary point k = (0, 0, 0.5) (one valley, 0.15 eV lower). Here k is in the reciprocal axes of the conventional cell. Valleys with a barrier of under 15 meV between them count as one.", "The undoped values hang on the gap, and the coefficient above all on the assumption that electrons and holes have the same relaxation time. At 600 K they hold only for a perfect crystal, since a real one's defects can outnumber so few carriers. At 600 K the coefficient can be tens of μV/K off, since the sums count no state over 18 kT from the Fermi level. At 300 K the gap is too wide for the sums to give them.", "The highest power factor is sought among the dopings of 10¹⁷ to 10²¹ per cm³ that give the coefficient the carriers' own sign, and leave the Fermi level within 0.5 eV of the gap. At 900 K it is still rising at one of those limits."]}, "run_times": {"this_property": ["r²SCAN+SOC single point with band energies, 3 runs (16 atoms, 45 k-points): from 14 s (bands at 48 k-points) to 36 s (bands at 54 k-points) on 16 vCPUs, summing to 80 s.", "BoltzTraP2, band interpolation and Boltzmann transport (16 atoms, 9 bands, 144 irreducible k-points): 5 s on 4 vCPUs (Intel Xeon).", "BoltzTraP2, band interpolation and search for valleys (16 atoms, 9 bands, 144 irreducible k-points): 2 s on 4 vCPUs (Intel Xeon).", "Together these used 22 vCPU-minutes."]}}